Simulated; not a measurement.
{"formula": "V2MoTe5Se", "space_group": "Cm", "property": "refractive index and optical absorption", "method": {"name": "r²SCAN+rVV10 by independent particles, moved to HSE06's gap, without excitons, local fields, phonons or spin–orbit coupling", "program": "dft", "known_error": "Our tests don't cover a spectrum that fails its checks."}, "notes": ["HSE06 can open a false gap in a magnetic chalcogenide, pnictide or intermetallic compound of V, Cr, Fe, Co or Ni that is really a metal, or make a real gap far too wide: in one of our tests three times the measured one.", "The remaining notes are on the crystal's structure and ground state.", "The ground state's band edges weren't searched for again with spin–orbit coupling, so its gap with that may be too wide. The ground state's two gaps alone don't show whether spin–orbit coupling has inverted the bands.", "r²SCAN+rVV10 can choose the wrong magnetic order, or give one to a crystal that really has none."], "caution": "Some of these results are doubtful; see the notes after them.", "structure": {"cell": {"a": 6.174, "b": 10.641, "c": 7.153, "beta": 106.24}, "sites": [["V", "4b", 0, 0.1625, 0], ["Mo", "2a", 0.4833, 0, -0.0011], ["Te", "2a", 0.2462, 0, 0.2681], ["Te", "4b", 0.0791, 0.3328, 0.7459], ["Te", "4b", 0.2449, 0.3335, 0.2536], ["Se", "2a", 0.0847, 0, 0.7767]], "relaxed_in": "r²SCAN+rVV10", "starting_structure": "a calculated one, made by putting other elements into a structure from the Materials Project or the Crystallography Open Database and relaxing it with the learned potential PET-OMat"}, "values": {"refractive_index_at_589_nm": null, "onset_of_direct_absorption_at_1_per_μm_eV": null}, "ground_state": {"method": "r²SCAN+rVV10", "program": "dft", "energy_above_hull_meV_per_atom": 134, "magnetic_order": "antiferromagnetic"}, "notes_on_the_results": {"notes": ["The unshifted direct gap is under 0.15 eV. The dipoles grow as one over that gap, and a shift doesn't shrink them, so the absorption near the edge can be far too high. So none of the figures in these notes is given as a value.", "Optical spectrum by independent particles, in the DFT code with r²SCAN+rVV10, without excitons, local fields, phonons or spin–orbit coupling. Every transition is moved up by 0.24 eV, which makes the least direct gap 0.37 eV, as in HSE06. The band gap in HSE06 is 0.30 eV, and without phonons nothing is absorbed between the two.", "The transition across r²SCAN+rVV10's least direct gap is weak: its Kane energy 2|p|²/m is 0.22 eV, as a mean over polarisations. The first one at that point whose mean Kane energy is 1 eV or more lies 1.95 eV higher.", "Averaged over polarisations, absorption reaches 1 per μm (10⁴ cm⁻¹) at 0.37 eV, which is 0.07 eV above the band gap of 0.30 eV, and 10 per μm at 0.56 eV. At 589 nm (2.10 eV) it is 32 per μm.", "The polarisations' onsets lie close together: their spread, from where one reaches 1 per μm to where all do, is 0.06 eV.", "Up to 7 eV, the mean ε₂, smoothed by 0.1 eV, has peaks of 16 at 0.8 eV and 17 at 3.5 eV.", "With the ions held, the mean permittivity is 26.77 in the static limit, for a long-wave index of 5.17 and a birefringence of 0.480. At 589 nm the mean refractive index is 3.82 (3.58 at 4° from c, 3.80 along b and 4.08 nearly perpendicular to the bc plane), with a birefringence of 0.507. That photon's energy lies above the direct gap, so the index there is the real part of a complex one, and can change fast with the wavelength. The mean index doesn't rise from 656 nm to 486, where it is 3.86 and 3.84, so it has no Abbe number.", "Sunlight (AM1.5G) offers 69.0 mA/cm² above the band gap of 0.30 eV, of which a film 500 nm thick on a mirror, with no reflection at its front, absorbs 67.3 by direct transitions. With only the radiative loss of a perfect absorber with that gap, the film's efficiency would be 4.8%.", "The shift exceeds the gap that it corrects, so the strength of the absorption near the edge is uncertain. In a magnet one shift for all transitions is crude, and those within an ion's own shell, which colour many such crystals, are missing. Its magnetic order, with its orbitals, has less symmetry than the given structure, and so adds to any difference between polarisations. Domains, or warmth, would average that part out. Local fields would lower the index and the absorption most for light polarised perpendicular to its layers. If p, d or f levels of Te form a band edge, spin–orbit coupling mixes them, which can brighten a weak or forbidden transition, though not one that parity forbids.", "The remaining notes are on the crystal's structure and ground state.", "In its magnetic order, a distortion shifts atoms by up to 0.04 Å, which is averaged out in the structure that is given.", "Calculated moments can open a gap as narrow as this crystal's in one that is really a metal, as r²SCAN's do in TaSe₂, though a real gap may also be wider."]}, "run_times": {"this_property": ["HSE06 single point with band energies, 4 runs (36 atoms, 4 k-points, spin-polarised): from 3.8 min (bands at 8 k-points) to 5.5 min (bands at 10 k-points) on 32 vCPUs (AMD EPYC), summing to 19 min.", "PBEsol+U single point, 6 runs (36 atoms, 4 k-points, spin-polarised): 31 s to 3.2 min each on 4 vCPUs (AMD EPYC), summing to 6.4 min.", "PBEsol+U search for the lowest filling of the orbitals (36 atoms, 4 k-points, spin-polarised, light settings): 18 min on 16 vCPUs (AMD EPYC).", "HSE06 single point (36 atoms, 4 k-points, spin-polarised): 2.4 min on 16 vCPUs (AMD EPYC).", "r²SCAN+rVV10 single point with independent-particle optics (36 atoms, 128 k-points, 496 bands, k·p interpolation between the k-points, spin-polarised): 12 min on 16 vCPUs (AMD EPYC).", "r²SCAN+rVV10 single point with independent-particle optics (36 atoms, 128 k-points, 1 k-point for the optics, 105 empty bands, spin-polarised): 20 min on 16 vCPUs (AMD EPYC).", "Together these used 24 vCPU-hours."]}}